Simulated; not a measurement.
{"material": "amorphous SiO₂/largely crystalline HfO₂ with an oxide layer of 75% Ta and 25% Sn", "family": "dipole layers between amorphous silica and largely crystalline hafnia", "design": {"dopant": "Ta", "codopant": "Sn", "share": 25}, "added_cations_1e14_per_cm2": {"Sn": 1.81, "Ta": 5.44}, "method": "Learned potentials made this structure. NEP89 quenched the two films, and PET-MAD relaxed them, and then, with every mass set to 25 u, melted the middle of the stack at 5000 K, held it at 3200 K for 4.5 ps, cooled it to 1400 K in 9 ps and then to 100 K, and relaxed it. r²SCAN at 500 eV (PAW, Γ point, dipole correction) then relaxed it for up to 12 steps, towards 0.12 eV/Å. Atoms tagged 0 stayed where the potentials put them, and those tagged 2 moved as one body. The undoped stacks' and crystalline oxides' values were calculated beforehand in the DFT code, with the same PAW files. A threshold shift is the vacuum step of a blank, which is the same stack with a layer of HfO₂, less this stack's.", "check_against_measurements": "This method missed its check: for six elements, differences between mean shifts were 0.32 V off, where 0.25 was allowed and predicting no change gives 0.44. That supports a large change's direction, and not its size. The other quantities are unchecked. No measured shift was compared for Sn.", "limits": "There is no silicon channel, gate metal or fixed charge, and the layer was put at the interface by hand. The potentials have no explicit long-range electrostatics. PET-MAD's energies favour large dipoles more than r²SCAN's do, so it probably exaggerates differences between layers. The slab's free faces can set its gap. The melt's height is fixed by an assumed volume for each oxide, which the added thickness mostly repeats.", "note": "This is one small glass. Its step scatters from glass to glass by 0.6 to 1.2 V, depending on the layer, so only the mean of many is a prediction. A state's shares are as the DFT code divides it among the atoms, and another division would give other shares.", "zero_of_the_shifts": "The blank only adds HfO₂ to HfO₂, which should shift nothing, yet its vacuum step lies 0.26 ± 0.05 V from that of the stack with no layer, for an unknown cause. So the zero of these shifts is unsure by about that much, and those from the blank were mostly more negative than the measured ones. This layer's mean shift is negative from the blank and positive from the stack with no layer, so the calculation doesn't show which way it moves a threshold.", "threshold_shift_of_all_cells_V": {"mean": -0.155, "standard_error": 0.073, "cells": 118, "mean_from_the_stack_with_no_layer": 0.145}, "r2SCAN": {"vacuum_step_hafnia_less_silica_eV": -1.359, "slab_gap_eV": 4.057, "highest_filled_state_shares": {"O": 0.95, "Si": 0.0, "Hf": 0.04, "Ta": 0.01, "Sn": 0.0}, "lowest_empty_state_shares": {"O": 0.45, "Si": 0.01, "Hf": 0.08, "Ta": 0.28, "Sn": 0.18}, "threshold_shift_V": -0.47, "largest_force_left_eV_per_angstrom": 0.181, "dopants": {"Sn": {"effective_coordination_number": 4.96, "oxygen_bond_angstrom": 2.008, "share_of_its_oxygens_on_Si": 0.1, "share_of_its_oxygens_on_Hf": 0.3}, "Ta": {"effective_coordination_number": 4.78, "oxygen_bond_angstrom": 1.922, "share_of_its_oxygens_on_Si": 0.31, "share_of_its_oxygens_on_Hf": 0.45}}, "Si_O_Si_bridges": 43, "oxygens_on_one_Si": 10, "O_O_bonds": 0}, "structure_from_the_learned_potentials": {"cell_angstrom": [10.5, 10.5, 30.0], "elements": "O O Si O O Si O O O O Si Si O Si O O Si Si Si O Si O O O Si Si O O O O Si Si O O O O Si O O O O O Si O Si Si O Si O O O O Si O O O O O O O O Si O Si Si Si O O Si O O O O O Hf O O O O O O Hf Hf Hf Hf O Hf Hf O O O O O O O Hf O Hf O O O O O O Hf O Hf Hf O O Hf O Hf O O O O O Hf Hf Hf O O Hf O O O Hf O O O Hf Hf O O Hf O O O O Hf Hf O O O O O O O O O O Ta O Ta O O O O O O O Ta Ta Sn Ta O Sn O O Ta", "tags": "100111001101111001110010100101000110100000010100001100010110011111110101211221212111122111112222212112211222112221221111111122221112212212112222111111111111111111111111111", "positions_angstrom": [[7.318, 6.266, 13.312], [4.109, 6.675, 7.556], [1.584, 4.051, 8.079], [0.99, 8.111, 13.218], [7.471, 5.737, 10.765], [1.656, 4.471, 11.165], [2.352, 7.379, 5.803], [8.678, 5.124, 7.696], [4.16, 1.423, 10.426], [8.925, 3.306, 9.851], [1.629, 8.667, 6.524], [8.334, 5.815, 12.115], [10.477, 10.496, 14.087], [1.85, 9.138, 9.599], [8.426, 9.923, 12.631], [1.655, 8.47, 8.15], [7.398, 9.168, 8.612], [10.188, 5.662, 15.554], [9.125, 0.66, 13.431], [5.112, 2.674, 12.534], [3.836, 0.393, 6.381], [2.869, 3.189, 7.611], [2.1, 8.73, 15.72], [0.127, 3.354, 7.915], [4.3, 4.088, 12.58], [7.943, 5.652, 6.332], [7.91, 9.407, 5.512], [1.739, 0.309, 9.488], [6.96, 10.434, 7.692], [0.911, 8.363, 10.642], [5.672, 6.67, 7.976], [6.789, 10.482, 6.071], [5.194, 10.15, 5.831], [3.479, 9.291, 9.924], [6.16, 8.822, 12.309], [5.534, 3.272, 6.738], [0.596, 7.337, 11.869], [0.074, 8.82, 6.036], [6.182, 8.06, 8.672], [6.534, 6.389, 6.645], [7.602, 4.289, 5.46], [2.514, 9.981, 6.129], [3.943, 3.288, 6.382], [7.766, 9.464, 10.14], [9.007, 8.393, 6.238], [7.202, 9.882, 11.591], [3.984, 0.674, 7.987], [2.973, 6.073, 6.55], [8.116, 2.613, 7.363], [3.692, 1.853, 5.627], [8.055, 2.634, 16.989], [1.853, 4.492, 9.591], [9.042, 3.619, 8.211], [3.614, 4.779, 5.728], [7.008, 1.477, 5.427], [5.105, 5.188, 11.656], [8.846, 6.849, 5.685], [2.922, 3.808, 11.843], [8.752, 4.286, 12.382], [8.65, 8.45, 7.836], [5.913, 5.393, 8.944], [3.407, 0.392, 9.464], [5.524, 2.266, 17.178], [9.426, 3.156, 11.424], [5.497, 2.009, 11.12], [6.148, 4.867, 10.431], [9.525, 6.884, 11.904], [6.175, 3.235, 10.284], [7.038, 2.917, 6.197], [9.242, 1.767, 12.238], [1.665, 5.462, 7.301], [6.519, 0.812, 11.375], [0.459, 6.009, 24.567], [9.459, 4.194, 19.034], [2.708, 4.31, 20.429], [8.099, 7.75, 22.558], [5.379, 0.755, 22.753], [6.727, 5.982, 20.754], [8.144, 2.498, 24.512], [4.226, 4.257, 19.04], [0.454, 2.509, 24.572], [5.249, 9.572, 19.118], [2.587, 7.754, 20.418], [3.66, 7.81, 16.563], [5.318, 6.013, 19.319], [0.452, 9.511, 24.573], [6.852, 4.249, 24.14], [7.794, 7.794, 20.468], [9.291, 9.499, 20.853], [3.125, 5.827, 16.682], [1.468, 6.025, 20.757], [6.118, 4.413, 15.73], [8.1, 4.247, 22.554], [8.144, 9.495, 24.518], [5.379, 4.254, 22.75], [1.601, 7.76, 24.144], [0.129, 0.757, 22.756], [2.545, 0.789, 20.42], [2.849, 7.766, 22.557], [6.424, 0.733, 19.023], [9.214, 0.802, 18.92], [8.099, 0.746, 22.56], [5.379, 7.758, 22.752], [9.244, 2.474, 20.879], [5.21, 2.413, 19.174], [0.127, 7.759, 22.757], [4.264, 2.505, 23.039], [6.85, 7.75, 24.142], [4.02, 6.041, 20.914], [6.376, 7.77, 18.928], [1.599, 0.759, 24.147], [8.149, 5.994, 24.513], [9.515, 2.504, 23.041], [4.715, 9.294, 17.21], [5.703, 2.503, 24.567], [2.895, 9.511, 24.517], [8.92, 4.696, 15.42], [9.06, 7.894, 18.805], [7.97, 4.264, 20.437], [0.03, 9.517, 19.2], [0.098, 6.05, 19.197], [3.823, 7.444, 18.763], [1.151, 0.69, 18.852], [7.84, 0.782, 20.463], [2.85, 4.257, 22.554], [2.9, 6.01, 24.508], [2.897, 2.512, 24.515], [9.517, 6.003, 23.04], [1.146, 7.812, 18.895], [9.255, 6.082, 20.824], [10.049, 9.178, 16.659], [9.513, 9.506, 23.044], [6.848, 0.75, 24.144], [3.994, 9.405, 20.794], [5.706, 6.003, 24.564], [4.267, 6.006, 23.035], [3.924, 0.805, 19.022], [0.129, 4.254, 22.756], [3.899, 2.514, 20.92], [1.467, 9.513, 20.683], [1.604, 4.257, 24.142], [4.262, 9.507, 23.042], [5.702, 9.502, 24.57], [2.85, 0.764, 22.56], [4.836, 7.493, 14.908], [6.759, 9.508, 20.728], [1.401, 2.64, 20.317], [6.769, 4.533, 18.645], [7.525, 8.542, 14.963], [0.488, 3.441, 11.486], [7.609, 6.442, 16.908], [0.507, 2.922, 17.362], [1.859, 4.44, 16.753], [0.104, 5.839, 17.123], [7.569, 4.53, 16.779], [4.081, 4.38, 14.122], [7.368, 10.06, 17.025], [1.009, 4.865, 15.055], [6.721, 2.633, 20.562], [8.264, 1.139, 14.708], [1.664, 4.741, 18.709], [1.451, 5.981, 11.697], [0.446, 8.834, 14.928], [6.344, 7.759, 13.876], [8.255, 8.283, 16.905], [10.447, 2.347, 19.002], [2.933, 2.985, 16.324], [4.679, 3.005, 15.442], [9.913, 7.157, 14.997], [5.662, 1.358, 14.907], [7.066, 1.203, 16.214]]}, "structure_after_r2SCAN": {"cell_angstrom": [10.5, 10.5, 30.0], "elements": "O O Si O O Si O O O O Si Si O Si O O Si Si Si O Si O O O Si Si O O O O Si Si O O O O Si O O O O O Si O Si Si O Si O O O O Si O O O O O O O O Si O Si Si Si O O Si O O O O O Hf O O O O O O Hf Hf Hf Hf O Hf Hf O O O O O O O Hf O Hf O O O O O O Hf O Hf Hf O O Hf O Hf O O O O O Hf Hf Hf O O Hf O O O Hf O O O Hf Hf O O Hf O O O O Hf Hf O O O O O O O O O O Ta O Ta O O O O O O O Ta Ta Sn Ta O Sn O O Ta", "tags": "100111001101111001110010100101000110100000010100001100010110011111110101211221212111122111112222212112211222112221221111111122221112212212112222111111111111111111111111111", "positions_angstrom": [[7.359, 6.475, 13.36], [4.109, 6.675, 7.556], [1.584, 4.051, 8.079], [1.143, 8.277, 13.106], [7.453, 5.931, 10.778], [1.666, 4.732, 11.134], [2.352, 7.379, 5.803], [8.678, 5.124, 7.696], [4.158, 1.524, 10.39], [8.908, 3.406, 9.842], [1.629, 8.667, 6.524], [8.31, 5.972, 12.144], [10.746, 10.799, 13.8], [1.76, 9.279, 9.549], [8.515, 10.152, 12.598], [1.655, 8.47, 8.15], [7.398, 9.168, 8.612], [10.534, 6.149, 15.526], [9.28, 0.875, 13.37], [4.929, 2.817, 12.508], [3.836, 0.393, 6.381], [2.869, 3.189, 7.611], [2.415, 9.205, 15.553], [0.127, 3.354, 7.915], [4.29, 4.318, 12.587], [7.943, 5.652, 6.332], [7.91, 9.407, 5.512], [1.71, 0.442, 9.366], [6.96, 10.434, 7.692], [0.687, 8.672, 10.58], [5.672, 6.67, 7.976], [6.789, 10.482, 6.071], [5.194, 10.15, 5.831], [3.369, 9.399, 9.979], [6.245, 9.029, 12.362], [5.534, 3.272, 6.738], [0.595, 7.56, 11.774], [0.074, 8.82, 6.036], [6.182, 8.06, 8.672], [6.534, 6.389, 6.645], [7.602, 4.289, 5.46], [2.514, 9.981, 6.129], [3.943, 3.288, 6.382], [7.73, 9.568, 10.133], [9.007, 8.393, 6.238], [7.254, 10.07, 11.594], [3.984, 0.674, 7.987], [2.973, 6.073, 6.55], [8.116, 2.613, 7.363], [3.692, 1.853, 5.627], [8.492, 3.102, 16.848], [1.968, 4.382, 9.606], [9.042, 3.619, 8.211], [3.614, 4.779, 5.728], [7.008, 1.477, 5.427], [5.045, 5.324, 11.55], [8.846, 6.849, 5.685], [2.778, 4.183, 12.128], [8.569, 4.399, 12.38], [8.65, 8.45, 7.836], [5.913, 5.393, 8.944], [3.375, 0.48, 9.458], [5.952, 2.84, 17.164], [9.385, 3.377, 11.416], [5.456, 2.139, 11.146], [6.176, 4.977, 10.446], [9.581, 6.96, 11.971], [6.233, 3.343, 10.373], [7.038, 2.917, 6.197], [9.33, 1.972, 12.187], [1.665, 5.462, 7.301], [6.514, 0.976, 11.43], [1.03, 6.64, 24.511], [9.9, 4.776, 18.958], [3.215, 4.923, 20.371], [8.67, 8.381, 22.502], [5.95, 1.386, 22.698], [7.29, 6.582, 20.661], [8.715, 3.129, 24.457], [4.675, 4.873, 18.963], [1.025, 3.14, 24.516], [5.854, 10.294, 18.954], [3.15, 8.354, 20.345], [3.88, 8.343, 16.618], [5.831, 6.599, 19.252], [1.023, 10.143, 24.518], [7.423, 4.881, 24.084], [8.3, 8.425, 20.415], [9.847, 10.126, 20.816], [3.422, 6.344, 16.632], [2.015, 6.645, 20.664], [6.444, 5.074, 15.83], [8.671, 4.878, 22.499], [8.715, 10.126, 24.463], [5.95, 4.886, 22.694], [2.172, 8.391, 24.089], [0.7, 1.388, 22.7], [3.132, 1.378, 20.366], [3.42, 8.397, 22.502], [7.067, 1.481, 18.864], [9.787, 1.43, 18.865], [8.67, 1.378, 22.504], [5.95, 8.389, 22.696], [9.826, 3.098, 20.827], [5.791, 3.118, 19.203], [0.698, 8.39, 22.702], [4.835, 3.136, 22.983], [7.421, 8.381, 24.087], [4.592, 6.652, 20.873], [6.807, 8.396, 18.94], [2.17, 1.391, 24.092], [8.72, 6.625, 24.457], [10.086, 3.135, 22.986], [4.904, 9.87, 17.249], [6.274, 3.134, 24.511], [3.466, 10.142, 24.462], [9.247, 5.206, 15.39], [9.56, 8.542, 18.755], [8.494, 4.869, 20.413], [0.577, 10.134, 19.186], [0.603, 6.646, 19.131], [4.247, 7.828, 18.682], [1.724, 1.29, 18.821], [8.41, 1.426, 20.411], [3.421, 4.889, 22.498], [3.471, 6.641, 24.452], [3.468, 3.144, 24.46], [10.088, 6.635, 22.985], [1.669, 8.424, 18.786], [9.806, 6.7, 20.761], [10.351, 9.718, 16.43], [10.084, 10.138, 22.989], [7.419, 1.381, 24.089], [4.569, 10.004, 20.654], [6.277, 6.634, 24.508], [4.838, 6.638, 22.98], [4.537, 1.477, 19.01], [0.7, 4.886, 22.7], [4.467, 3.164, 20.878], [2.025, 10.102, 20.633], [2.175, 4.888, 24.087], [4.833, 10.138, 22.987], [6.273, 10.134, 24.515], [3.421, 1.395, 22.505], [5.047, 7.9, 15.032], [7.324, 10.195, 20.612], [1.974, 3.211, 20.312], [7.191, 4.913, 18.686], [7.75, 8.804, 14.997], [0.369, 3.914, 11.524], [8.082, 6.881, 17.15], [0.892, 3.436, 17.264], [2.228, 4.925, 16.681], [0.504, 6.369, 17.074], [7.969, 4.996, 16.791], [4.458, 4.791, 14.088], [7.564, 10.39, 17.097], [1.34, 5.354, 14.995], [7.272, 3.212, 20.647], [8.586, 1.281, 14.773], [2.045, 5.208, 18.678], [1.535, 6.332, 11.317], [0.761, 9.236, 14.761], [6.515, 8.036, 13.952], [8.664, 8.74, 16.853], [11.013, 2.962, 18.985], [3.349, 3.497, 16.305], [5.118, 3.558, 15.471], [10.149, 7.624, 15.008], [6.138, 1.945, 14.91], [7.435, 1.641, 16.297]]}, "run_times": ["melt and quench of 2 cells with the learned potential PET-MAD, 64 runs (171 atoms): 2,475 to 5,397 s each on 4 vCPUs (AMD EPYC, Intel Xeon).", "r²SCAN relaxation, 128 runs (171 atoms): 139 to 2,448 s each on 16 vCPUs (AMD EPYC, Intel Xeon).", "HSE06 single point, 4 runs (171 atoms): 484 to 1,053 s each on 16 vCPUs (AMD EPYC, Intel Xeon)."]}